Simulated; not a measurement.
{"formula": "SrNi2Al9", "space_group": "I4_1/amd", "property": "plasma frequency and Fermi velocity", "method": {"name": "r²SCAN", "program": "The DFT code and BoltzTraP2 26.3.1", "known_error": "In our tests on 28 metals, its plasma frequencies missed the measured ones by 13% in the median and were mostly too high, most of all in the magnets Fe and FeSn, at 1.7 and 2.6 times the measured."}, "notes": ["BoltzTraP2 interpolated the bands from 2615 irreducible k-points. The sums over the Fermi surface are at 300 K, without spin–orbit coupling. The plasma frequency is Drude's, unscreened. All electrons are taken to have one mean free path λ, which isn't calculated. Correlations that make electrons heavier are left out."], "caution": "The crystal's structure or ground state is in some doubt; see the notes after the results.", "structure": {"origin_choice": 2, "cell": {"a": 10.611, "c": 6.967}, "sites": [["Sr", "4a", 0, 0.75, 0.125], ["Ni", "8d", 0, 0, 0.5], ["Al", "4b", 0, 0.25, 0.375], ["Al", "32i", 0.1232, 0.0514, 0.1914]], "relaxed_in": "r²SCAN", "starting_structure": "a calculated one from the Alexandria database"}, "values": {"plasma_frequency_eV": 3.28, "rms_fermi_velocity_1e5_m_per_s": 4.25, "resistivity_times_mean_free_path_1e-16_ohm_m2": 21.6, "lowest_plasma_frequency_eV": 2.78, "highest_plasma_frequency_eV": 4.1, "resistivity_times_mean_free_path_along_best_axis_1e-16_ohm_m2": 15.3, "resistivity_times_mean_free_path_along_worst_axis_1e-16_ohm_m2": 27.2}, "ground_state": {"method": "r²SCAN", "program": "dft", "energy_above_hull_meV_per_atom": 44, "magnetic_order": "none"}, "notes_on_the_results": {"notes": ["The plasma frequency is 2.78 eV in the ab plane and 4.10 along c, with a root mean square of 3.28. On their own k-mesh, these sums have 0.37 states per eV and atom at the Fermi level.", "The resistivity times λ is 27.2 × 10⁻¹⁶ Ω m² in the ab plane and 15.3 along c, with a harmonic mean of 21.6.", "The remaining notes are on the crystal's structure and ground state.", "The crystal lies 44 meV per atom above another structure of this formula, one from the Materials Project in space group P6/mmm."]}, "run_times": {"this_property": ["r²SCAN single point with band energies, 13 runs (24 atoms, 108 k-points): from 6 s (bands at 29 k-points) to 51 s (bands at 320 k-points) on 16 vCPUs, summing to 6.1 min.", "BoltzTraP2, band interpolation and Boltzmann transport, 6 runs (24 atoms): from 2 s (8 bands, 29 irreducible k-points) to 49 s (9 bands, 2,615 irreducible k-points) on 4 vCPUs (Intel Xeon), summing to 72 s.", "Together these used 1.7 vCPU-hours."]}}